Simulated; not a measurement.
{"formula": "VMn2Zn", "space_group": "P4/mmm", "property": "optical response and colour of a metal", "method": {"name": "r²SCAN", "program": "dft", "known_error": "In our tests on 21 metals, its reflectance near 633 nm missed the measured one by 4 percentage points in the median, but by 19 to 28 in copper, TiN and AuAl₂, and in an earlier test by 38 in VN."}, "notes": ["The spectrum is that of independent particles, without local fields or spin–orbit coupling. The free electrons' damping isn't calculated, but taken as 0.1 eV. The transitions between bands are smeared by 0.1 eV, and their lifetimes, which would smooth peaks and dips, are left out.", "A reflectance is a flat surface's at normal incidence, and the colour is that of its mirror reflection in daylight. They and ε are means over polarisations. The film is free-standing and has that mean ε, and the sunlight is AM1.5G. The sphere is far smaller than the wavelength, and a value for a range is a mean over photon energy. The dip is the lowest clear local minimum from 390 to 750 nm, and its place is only rough.", "These are the figures of the magnetic order that is given, and can change much with that order. The plasma energy and colour can be far off if the moments are false.", "The lowest plasmon is taken as the first energy at which ε₁ rises through zero with an ε₂ under 2, or under 5 if that zero is sharp. The strongest peak of energy loss can lie far higher. Over 8 eV ε₁ often grazes zero, so the plasmon can be many eV wide, and another zero could have counted. Its energy hasn't been tested against measurement.", "The remaining notes are on the crystal's structure and ground state.", "r²SCAN can give a metal moments that are too large, or that the real one lacks, and can choose the wrong order.", "r²SCAN's large moments on Mn made several metals' volumes over 5% too large in our tests."], "structure": {"cell": {"a": 3.136, "c": 5.72}, "sites": [["V", "1a", 0, 0, 0], ["Mn", "2h", 0.5, 0.5, 0.2457], ["Zn", "1b", 0, 0, 0.5]], "relaxed_in": "r²SCAN", "starting_structure": "a calculated one from the Alexandria database"}, "values": {"unscreened_plasma_energy_of_free_electrons_eV": 2.91, "least_unscreened_plasma_energy_over_polarisations_eV": 0.53, "polarisation_of_plasmon_and_onset": "across c", "lowest_plasmon_eV": 14.24, "interband_onset_eV": null, "reflectance_percent": {"450 nm": 54, "550 nm": 51, "633 nm": 49, "650 nm": 49}, "permittivity_at_633_nm": {"ε1": 14, "ε2": 20}, "dip_in_reflectance": {"wavelength_nm": 600, "reflectance_percent": 47}, "interband_ε2": {"0.5 eV": 3.8, "0.75 eV": 11, "1 eV": 17, "1.25 eV": 14, "1.5 eV": 21, "2 eV": 20, "3 eV": 21, "5 eV": 11}, "colour_CIELAB": {"L*": 77, "a*": -3, "b*": -3, "C*": 4}, "sunlight_absorbed_by_an_opaque_piece_percent": 50, "daylight_through_a_10_nm_film_percent": 18, "width_of_hyperbolic_range_eV": 0.15, "absorption_of_a_small_sphere_in_water_um2_per_um3": {"400 to 700 nm": 9.0, "700 to 1350 nm": 3.3}, "mean_interband_ε2_from_800_to_2500_nm": 14}, "ground_state": {"method": "r²SCAN", "program": "dft", "energy_above_hull_meV_per_atom": 0, "magnetic_order": "antiferromagnetic"}, "notes_on_the_results": {"notes": ["The free electrons' plasma energy is 2.91 eV (3.5 across c and 0.5 along c). The plasmon is given for light polarised across c, where the crystal conducts best. That polarisation's ε₁ first rises through zero at 0.60 eV, but with an ε₂ of 13 that is too damped to count as a plasmon. The lowest zero that is sharp, or has little loss, is the plasmon at 14.24 eV.", "Up to 8 eV, the mean ε₂ of the transitions between bands has a local peak of 27 at 2.4 eV. For light polarised across c, the ε₂ of the transitions between bands is already over 1 at 0.3 eV, the lowest energy that is looked at, so no onset is given. A clear window, in which it stays under 1 just above the plasmon, is looked for only where the plasmon lies under 5 eV.", "At 633 nm, depending on the polarisation, it reflects 46% across c and 54% along c, a contrast of 9 points by the unrounded values.", "The absorption of a small sphere of it in water has no strong, clear peak between 0.5 and 5 eV, but rises to 48 μm² per μm³ by 5 eV. The sphere's plasmon needs ε₁ near −3.5 and a small ε₂.", "From 0.35 eV to 0.50 eV the crystal is hyperbolic: ε₁ is negative for one polarisation and positive for another, and in both larger in size than ε₂. The loss matters least at 0.39 eV, where ε is −46 + 23i across c and 14 + 7.0i along c. Its lower end is set by the positive ε₁, and just beyond it ε is 12 + 13i along c. Its upper end is set by the negative ε₁, and just beyond it ε is −13 + 14i across c."]}, "run_times": {"this_property": ["r²SCAN single point with independent-particle optics (8 atoms, 726 k-points, 363-point k-mesh for the optics, 122 bands, k·p interpolation between the k-points, spin-polarised): 4.8 min on 4 vCPUs (Intel Xeon)."]}}